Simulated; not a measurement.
{"material": "amorphous Ti₀.₆Sc₀.₄O₁.₈ on 4H-SiC", "family": "amorphous insulators on GaN and silicon carbide", "design": {"channel": "4H-SiC", "host": "Ti", "guest": "Sc", "share": 0.4, "nitrogen": 0}, "what": "one periodic stack of amorphous Ti₀.₆Sc₀.₄O₁.₈ and 4H-SiC(0001), with two interfaces", "formula": "Sc14Ti21C120H24O75Si120", "method": "Quenched from the melt with the learned potential PET-MAD, and partly relaxed in r²SCAN with the channel's inner planes held. The barriers use this stack's line-up, HSE06 edges for the channel, and dielectric-dependent PBE0 edges for the vibrating glass. The channel is two mirrored halves, whose backs are capped with hydrogen and face each other across a gap.", "check_against_measurements": {"summary": "Barriers for holes were compared with 18 photoemission values from three groups, mostly of simple oxides on GaN. A change of insulator within one group's values was 0.63 eV off, against 1.03 eV for predicting no change, but among the metal oxides alone it was hardly better than predicting no change. Barriers for electrons failed the same check (1.6 eV off, no better than no change), and oxynitrides, the interface's own dipole and the other properties are unchecked.", "properties": {"barrier for holes": {"bar": "missed, with an error in a change of 0.63 eV, where 0.5 was allowed and predicting no change gives 1.03", "least_change_taken_as_resolved": "0.65 eV"}}, "failed": {"barrier for electrons": "an error in a change of 1.63 eV, against a bar of 0.50 and 1.60 for predicting no change"}}, "known_limit": "Against 12 measured cases on GaN and SiC, ten of this method's conduction edges were within about 0.8 eV, as often high as low. MgO's was about 3 eV too low, and that of an oxide of Al and Ti 1.5 eV too high. So a change in the barrier for electrons between insulators was no better than predicting none.", "caveats": ["By our own rule, a cell is partly crystallised if its cations' strongest Bragg peak is over half a perfect crystal's. Glassy ones have 0.15 to 0.4 of it, and some lie between.", "The hybrid's gaps of these glasses can miss those of real films by about 2 eV either way. Silica's is 9.9 eV against a measured 8.9 (Afanas'ev and Stesmans, 2000), and MgO's barriers on GaN are 2.3 eV for holes and 0.1 for electrons, against a measured 1.2 and 2.8 (Supardan and colleagues, 2019)."], "quench_ps": 14.1, "partly_crystallised": false, "strongest_bragg_peak_of_the_cations": 0.279, "barriers_ev": {"electrons": -0.487, "holes": 2.297}, "r2scan_gap_at_one_k_point_ev": 1.839, "largest_force_left_ev_angstrom": 0.151, "structure_from_learned_potential": {"lattice_angstrom": [[9.228, 5.328, 0.0], [-9.228, 5.328, 0.0], [0.0, 0.0, 43.411]], "sites_fractional": [["Si", 0.9987, 0.498, 0.6327], ["Si", 0.1649, 0.8379, 0.6322], ["Si", 0.0001, 0.0024, 0.6308], ["Si", 0.1668, 0.3366, 0.6317], ["Si", 0.3331, 0.667, 0.6322], ["Si", 0.333, 0.1688, 0.6313], ["Si", 0.4972, 0.502, 0.6321], ["Si", 0.6693, 0.8381, 0.6315], ["Si", 0.4958, 0.0016, 0.6323], ["Si", 0.6671, 0.3373, 0.6321], ["Si", 0.8359, 0.6706, 0.6315], ["Si", 0.8337, 0.1678, 0.6325], ["C", 0.1659, 0.6687, 0.6187], ["C", 0.3314, 0.0021, 0.6166], ["C", 0.1669, 0.1698, 0.6171], ["C", 0.3322, 0.5016, 0.6167], ["C", 0.4995, 0.8352, 0.618], ["C", 0.4991, 0.336, 0.6171], ["C", 0.6661, 0.668, 0.618], ["C", 0.8344, 0.0034, 0.6166], ["C", 0.6664, 0.1679, 0.6182], ["C", 0.8351, 0.5027, 0.6174], ["C", 0.0001, 0.8365, 0.6162], ["C", 0.9995, 0.3334, 0.6171], ["Si", 0.1663, 0.667, 0.5742], ["Si", 0.3329, 0.0003, 0.5734], ["Si", 0.1667, 0.1673, 0.5735], ["Si", 0.333, 0.5001, 0.5734], ["Si", 0.4997, 0.8336, 0.5739], ["Si", 0.4997, 0.3338, 0.5736], ["Si", 0.6664, 0.6667, 0.5739], ["Si", 0.8336, 0.0008, 0.5733], ["Si", 0.6666, 0.1667, 0.5741], ["Si", 0.8339, 0.5005, 0.5738], ["Si", 0.0002, 0.8339, 0.5732], ["Si", 0.9997, 0.3331, 0.5736], ["C", 0.1667, 0.5, 0.5589], ["C", 0.3333, 0.8333, 0.5589], ["C", 0.1667, 1.0, 0.5589], ["C", 0.3333, 0.3333, 0.5589], ["C", 0.5, 0.6667, 0.5589], ["C", 0.5, 0.1667, 0.5589], ["C", 0.6667, 0.5, 0.5589], ["C", 0.8333, 0.8333, 0.5589], ["C", 0.6667, 1.0, 0.5589], ["C", 0.8333, 0.3333, 0.5589], ["C", 0.0, 0.6667, 0.5589], ["C", 0.0, 0.1667, 0.5589], ["Si", 0.1667, 0.5, 0.5153], ["Si", 0.3333, 0.8333, 0.5153], ["Si", 0.1667, 1.0, 0.5153], ["Si", 0.3333, 0.3333, 0.5153], ["Si", 0.5, 0.6667, 0.5153], ["Si", 0.5, 0.1667, 0.5153], ["Si", 0.6667, 0.5, 0.5153], ["Si", 0.8333, 0.8333, 0.5153], ["Si", 0.6667, 1.0, 0.5153], ["Si", 0.8333, 0.3333, 0.5153], ["Si", 0.0, 0.6667, 0.5153], ["Si", 0.0, 0.1667, 0.5153], ["C", 0.1667, 0.6667, 0.5007], ["C", 0.3333, 0.0, 0.5007], ["C", 0.1667, 0.1667, 0.5007], ["C", 0.3333, 0.5, 0.5007], ["C", 0.5, 0.8333, 0.5007], ["C", 0.5, 0.3333, 0.5007], ["C", 0.6667, 0.6667, 0.5007], ["C", 0.8333, 0.0, 0.5007], ["C", 0.6667, 0.1667, 0.5007], ["C", 0.8333, 0.5, 0.5007], ["C", 0.0, 0.8333, 0.5007], ["C", 0.0, 0.3333, 0.5007], ["Si", 0.1667, 0.6667, 0.4573], ["Si", 0.3333, 0.0, 0.4573], ["Si", 0.1667, 0.1667, 0.4573], ["Si", 0.3333, 0.5, 0.4573], ["Si", 0.5, 0.8333, 0.4573], ["Si", 0.5, 0.3333, 0.4573], ["Si", 0.6667, 0.6667, 0.4573], ["Si", 0.8333, 0.0, 0.4573], ["Si", 0.6667, 0.1667, 0.4573], ["Si", 0.8333, 0.5, 0.4573], ["Si", 0.0, 0.8333, 0.4573], ["Si", 0.0, 0.3333, 0.4573], ["C", 1.0, 0.5, 0.4429], ["C", 0.1667, 0.8333, 0.4429], ["C", 0.0, 0.0, 0.4429], ["C", 0.1667, 0.3333, 0.4429], ["C", 0.3333, 0.6667, 0.4429], ["C", 0.3333, 0.1667, 0.4429], ["C", 0.5, 0.5, 0.4429], ["C", 0.6667, 0.8333, 0.4429], ["C", 0.5, 1.0, 0.4429], ["C", 0.6667, 0.3333, 0.4429], ["C", 0.8333, 0.6667, 0.4429], ["C", 0.8333, 0.1667, 0.4429], ["Si", 1.0, 0.5, 0.3993], ["Si", 0.1667, 0.8333, 0.3993], ["Si", 0.0, 0.0, 0.3993], ["Si", 0.1667, 0.3333, 0.3993], ["Si", 0.3333, 0.6667, 0.3993], ["Si", 0.3333, 0.1667, 0.3993], ["Si", 0.5, 0.5, 0.3993], ["Si", 0.6667, 0.8333, 0.3993], ["Si", 0.5, 1.0, 0.3993], ["Si", 0.6667, 0.3333, 0.3993], ["Si", 0.8333, 0.6667, 0.3993], ["Si", 0.8333, 0.1667, 0.3993], ["C", 0.1667, 0.6667, 0.3847], ["C", 0.3333, 0.0, 0.3847], ["C", 0.1667, 0.1667, 0.3847], ["C", 0.3333, 0.5, 0.3847], ["C", 0.5, 0.8333, 0.3847], ["C", 0.5, 0.3333, 0.3847], ["C", 0.6667, 0.6667, 0.3847], ["C", 0.8333, 0.0, 0.3847], ["C", 0.6667, 0.1667, 0.3847], ["C", 0.8333, 0.5, 0.3847], ["C", 0.0, 0.8333, 0.3847], ["C", 0.0, 0.3333, 0.3847], ["H", 0.1667, 0.6667, 0.3601], ["H", 0.3333, 0.0, 0.3601], ["H", 0.1667, 0.1667, 0.3601], ["H", 0.3333, 0.5, 0.3601], ["H", 0.5, 0.8333, 0.3601], ["H", 0.5, 0.3333, 0.3601], ["H", 0.6667, 0.6667, 0.3601], ["H", 0.8333, 0.0, 0.3601], ["H", 0.6667, 0.1667, 0.3601], ["H", 0.8333, 0.5, 0.3601], ["H", 0.0, 0.8333, 0.3601], ["H", 0.0, 0.3333, 0.3601], ["Si", 0.0017, 0.4948, 0.9994], ["Si", 0.1601, 0.8265, 0.0001], ["Si", 0.9991, 0.9995, 0.9991], ["Si", 0.1655, 0.3284, 0.999], ["Si", 0.3342, 0.6738, 0.9996], ["Si", 0.3327, 0.1648, 0.0008], ["Si", 0.5014, 0.5001, 0.0005], ["Si", 0.6698, 0.8351, 0.9992], ["Si", 0.4983, 0.9996, 0.9992], ["Si", 0.667, 0.3341, 1.0], ["Si", 0.8315, 0.6626, 0.999], ["Si", 0.8325, 0.1624, 0.999], ["C", 0.1648, 0.664, 0.0149], ["C", 0.3297, 0.9961, 0.0142], ["C", 0.1654, 0.1639, 0.0143], ["C", 0.3326, 0.501, 0.0126], ["C", 0.503, 0.8352, 0.014], ["C", 0.4994, 0.3322, 0.0146], ["C", 0.6674, 0.6669, 0.014], ["C", 0.8346, 0.9993, 0.0143], ["C", 0.6668, 0.1665, 0.0132], ["C", 0.8353, 0.499, 0.014], ["C", 0.9961, 0.8316, 0.0134], ["C", 0.9993, 0.3283, 0.0142], ["Si", 0.1663, 0.6661, 0.058], ["Si", 0.3326, 0.9991, 0.0578], ["Si", 0.1659, 0.166, 0.0579], ["Si", 0.3329, 0.5003, 0.0573], ["Si", 0.5007, 0.8337, 0.0576], ["Si", 0.5, 0.3331, 0.0581], ["Si", 0.667, 0.667, 0.0578], ["Si", 0.8339, 0.0001, 0.0578], ["Si", 0.6669, 0.1668, 0.0574], ["Si", 0.8339, 0.5, 0.0577], ["Si", 0.999, 0.8331, 0.0576], ["Si", 0.9998, 0.3323, 0.0577], ["C", 0.1667, 0.5, 0.0724], ["C", 0.3333, 0.8333, 0.0724], ["C", 0.1667, 1.0, 0.0724], ["C", 0.3333, 0.3333, 0.0724], ["C", 0.5, 0.6667, 0.0724], ["C", 0.5, 0.1667, 0.0724], ["C", 0.6667, 0.5, 0.0724], ["C", 0.8333, 0.8333, 0.0724], ["C", 0.6667, 1.0, 0.0724], ["C", 0.8333, 0.3333, 0.0724], ["C", 0.0, 0.6667, 0.0724], ["C", 0.0, 0.1667, 0.0724], ["Si", 0.1667, 0.5, 0.116], ["Si", 0.3333, 0.8333, 0.116], ["Si", 0.1667, 1.0, 0.116], ["Si", 0.3333, 0.3333, 0.116], ["Si", 0.5, 0.6667, 0.116], ["Si", 0.5, 0.1667, 0.116], ["Si", 0.6667, 0.5, 0.116], ["Si", 0.8333, 0.8333, 0.116], ["Si", 0.6667, 1.0, 0.116], ["Si", 0.8333, 0.3333, 0.116], ["Si", 0.0, 0.6667, 0.116], ["Si", 0.0, 0.1667, 0.116], ["C", 0.1667, 0.6667, 0.1305], ["C", 0.3333, 0.0, 0.1305], ["C", 0.1667, 0.1667, 0.1305], ["C", 0.3333, 0.5, 0.1305], ["C", 0.5, 0.8333, 0.1305], ["C", 0.5, 0.3333, 0.1305], ["C", 0.6667, 0.6667, 0.1305], ["C", 0.8333, 0.0, 0.1305], ["C", 0.6667, 0.1667, 0.1305], ["C", 0.8333, 0.5, 0.1305], ["C", 0.0, 0.8333, 0.1305], ["C", 0.0, 0.3333, 0.1305], ["Si", 0.1667, 0.6667, 0.174], ["Si", 0.3333, 0.0, 0.174], ["Si", 0.1667, 0.1667, 0.174], ["Si", 0.3333, 0.5, 0.174], ["Si", 0.5, 0.8333, 0.174], ["Si", 0.5, 0.3333, 0.174], ["Si", 0.6667, 0.6667, 0.174], ["Si", 0.8333, 0.0, 0.174], ["Si", 0.6667, 0.1667, 0.174], ["Si", 0.8333, 0.5, 0.174], ["Si", 0.0, 0.8333, 0.174], ["Si", 0.0, 0.3333, 0.174], ["C", 1.0, 0.5, 0.1884], ["C", 0.1667, 0.8333, 0.1884], ["C", 0.0, 0.0, 0.1884], ["C", 0.1667, 0.3333, 0.1884], ["C", 0.3333, 0.6667, 0.1884], ["C", 0.3333, 0.1667, 0.1884], ["C", 0.5, 0.5, 0.1884], ["C", 0.6667, 0.8333, 0.1884], ["C", 0.5, 1.0, 0.1884], ["C", 0.6667, 0.3333, 0.1884], ["C", 0.8333, 0.6667, 0.1884], ["C", 0.8333, 0.1667, 0.1884], ["Si", 1.0, 0.5, 0.232], ["Si", 0.1667, 0.8333, 0.232], ["Si", 0.0, 0.0, 0.232], ["Si", 0.1667, 0.3333, 0.232], ["Si", 0.3333, 0.6667, 0.232], ["Si", 0.3333, 0.1667, 0.232], ["Si", 0.5, 0.5, 0.232], ["Si", 0.6667, 0.8333, 0.232], ["Si", 0.5, 1.0, 0.232], ["Si", 0.6667, 0.3333, 0.232], ["Si", 0.8333, 0.6667, 0.232], ["Si", 0.8333, 0.1667, 0.232], ["C", 0.1667, 0.6667, 0.2465], ["C", 0.3333, 0.0, 0.2465], ["C", 0.1667, 0.1667, 0.2465], ["C", 0.3333, 0.5, 0.2465], ["C", 0.5, 0.8333, 0.2465], ["C", 0.5, 0.3333, 0.2465], ["C", 0.6667, 0.6667, 0.2465], ["C", 0.8333, 0.0, 0.2465], ["C", 0.6667, 0.1667, 0.2465], ["C", 0.8333, 0.5, 0.2465], ["C", 0.0, 0.8333, 0.2465], ["C", 0.0, 0.3333, 0.2465], ["H", 0.1667, 0.6667, 0.2712], ["H", 0.3333, 0.0, 0.2712], ["H", 0.1667, 0.1667, 0.2712], ["H", 0.3333, 0.5, 0.2712], ["H", 0.5, 0.8333, 0.2712], ["H", 0.5, 0.3333, 0.2712], ["H", 0.6667, 0.6667, 0.2712], ["H", 0.8333, 0.0, 0.2712], ["H", 0.6667, 0.1667, 0.2712], ["H", 0.8333, 0.5, 0.2712], ["H", 0.0, 0.8333, 0.2712], ["H", 0.0, 0.3333, 0.2712], ["Sc", 0.1677, 0.6013, 0.8687], ["O", 0.8564, 0.6925, 0.6688], ["O", 0.3327, 0.7627, 0.8973], ["O", 0.1592, 0.8535, 0.6699], ["O", 0.4966, 0.0508, 0.8998], ["Sc", 0.5301, 0.3535, 0.6983], ["Ti", 0.2792, 0.1619, 0.809], ["O", 0.009, 0.4779, 0.9622], ["O", 0.6489, 0.8702, 0.8999], ["O", 0.3307, 0.8622, 0.7269], ["O", 0.7454, 0.6069, 0.904], ["O", 0.295, 0.4672, 0.7853], ["Ti", 0.3546, 0.4006, 0.8811], ["O", 0.1886, 0.2158, 0.898], ["O", 0.5607, 0.6112, 0.795], ["O", 0.9922, 0.7064, 0.7263], ["Ti", 0.3416, 0.5232, 0.698], ["O", 0.4627, 0.1614, 0.7197], ["O", 0.8931, 0.1416, 0.9056], ["O", 0.7184, 0.2103, 0.8044], ["O", 0.4197, 0.095, 0.8191], ["O", 0.9785, 0.1552, 0.7189], ["O", 0.3299, 0.1694, 0.6697], ["O", 0.1684, 0.319, 0.9611], ["O", 0.7274, 0.835, 0.8326], ["Ti", 0.9677, 0.338, 0.7003], ["O", 0.0325, 0.5859, 0.7699], ["O", 0.6946, 0.853, 0.9617], ["O", 0.3878, 0.5189, 0.9114], ["O", 0.4505, 0.6449, 0.7305], ["O", 0.6427, 0.9523, 0.7238], ["Sc", 0.9803, 0.7743, 0.9256], ["Ti", 0.5764, 0.2451, 0.889], ["Ti", 0.9881, 0.8282, 0.6958], ["O", 0.152, 0.1394, 0.7799], ["Sc", 0.848, 0.5282, 0.8725], ["O", 0.4923, 0.3357, 0.9068], ["Ti", 0.5095, 0.9006, 0.8822], ["O", 0.3537, 0.6852, 0.832], ["O", 0.6643, 0.3481, 0.6688], ["Sc", 0.0051, 0.0948, 0.8715], ["O", 0.4709, 0.9991, 0.6693], ["Sc", 0.3639, 0.8666, 0.8119], ["O", 0.5478, 0.9555, 0.8431], ["O", 0.3269, 0.1679, 0.9628], ["Sc", 0.7052, 0.7365, 0.8748], ["O", 0.8237, 0.6504, 0.9607], ["O", 0.5419, 0.9044, 0.784], ["Sc", 0.9761, 0.999, 0.7583], ["Sc", 0.8323, 0.5143, 0.7476], ["Sc", 0.9077, 0.3225, 0.9289], ["O", 0.4842, 0.996, 0.9622], ["Ti", 0.905, 0.3021, 0.8207], ["O", 0.0999, 0.0054, 0.8386], ["Ti", 0.0526, 0.8319, 0.8233], ["O", 0.8871, 0.1389, 0.8394], ["O", 0.6353, 0.3382, 0.8515], ["O", 0.3279, 0.2999, 0.8372], ["O", 0.7356, 0.4859, 0.7945], ["Sc", 0.4672, 0.464, 0.7589], ["O", 0.1708, 0.3407, 0.6702], ["Ti", 0.4786, 0.8283, 0.7445], ["O", 0.3343, 0.648, 0.6698], ["Ti", 0.3851, 0.5392, 0.8246], ["O", 0.2373, 0.4508, 0.8575], ["Ti", 0.1579, 0.7727, 0.7537], ["O", 0.8424, 0.1663, 0.671], ["O", 0.3284, 0.6927, 0.9621], ["O", 0.906, 0.7918, 0.7867], ["O", 0.5241, 0.5603, 0.857], ["O", 0.1876, 0.9708, 0.9179], ["Ti", 0.7447, 0.6585, 0.8067], ["O", 0.4542, 0.2963, 0.7851], ["O", 0.9054, 0.9077, 0.9013], ["O", 0.1415, 0.8089, 0.9625], ["O", 0.8314, 0.1493, 0.9609], ["O", 0.0023, 0.0054, 0.9594], ["O", 0.0216, 0.6626, 0.896], ["O", 0.2882, 0.7104, 0.771], ["Ti", 0.348, 0.0126, 0.6983], ["O", 0.086, 0.4521, 0.9054], ["Ti", 0.5863, 0.2739, 0.8104], ["O", 0.0031, 0.0053, 0.669], ["Ti", 0.8104, 0.9792, 0.9303], ["O", 0.3413, 0.3589, 0.7192], ["O", 0.1882, 0.8903, 0.787], ["Ti", 0.1832, 0.12, 0.9351], ["O", 0.1543, 0.4664, 0.7236], ["O", 0.6874, 0.8596, 0.6687], ["O", 0.0156, 0.3449, 0.7878], ["O", 0.5222, 0.5049, 0.9625], ["Sc", 0.1658, 0.176, 0.6991], ["Ti", 0.156, 0.4983, 0.7662], ["O", 0.9624, 0.4589, 0.8463], ["Ti", 0.7129, 0.9787, 0.8124], ["O", 0.9937, 0.4721, 0.67], ["Sc", 0.3216, 0.8828, 0.9352], ["O", 0.4816, 0.4981, 0.6702], ["O", 0.1687, 0.7753, 0.8403], ["O", 0.8614, 0.8737, 0.7191], ["O", 0.8256, 0.0116, 0.7811], ["O", 0.1538, 0.9936, 0.719], ["O", 0.8593, 0.6915, 0.8439], ["Sc", 0.232, 0.5085, 0.9376], ["O", 0.7572, 0.3505, 0.9046], ["Ti", 0.7957, 0.9876, 0.6992], ["Ti", 0.6445, 0.4814, 0.9381], ["O", 0.6695, 0.352, 0.962], ["O", 0.8557, 0.361, 0.7259], ["O", 0.6392, 0.4861, 0.7339]]}, "structure_after_r2scan": {"lattice_angstrom": [[9.228, 5.328, 0.0], [-9.228, 5.328, 0.0], [0.0, 0.0, 43.411]], "sites_fractional": [["Si", 0.0005, 0.4967, 0.6327], ["Si", 0.167, 0.8365, 0.6321], ["Si", 0.0012, 0.0007, 0.6309], ["Si", 0.1688, 0.3359, 0.6316], ["Si", 0.3353, 0.6658, 0.6322], ["Si", 0.3356, 0.1675, 0.6311], ["Si", 0.4995, 0.5008, 0.6319], ["Si", 0.671, 0.8371, 0.6315], ["Si", 0.4974, 0.9999, 0.6323], ["Si", 0.6693, 0.336, 0.6319], ["Si", 0.8382, 0.6694, 0.6318], ["Si", 0.8357, 0.1668, 0.6326], ["C", 0.1677, 0.6675, 0.619], ["C", 0.3332, 0.0007, 0.6167], ["C", 0.1686, 0.1686, 0.6175], ["C", 0.3342, 0.5006, 0.6167], ["C", 0.5012, 0.8341, 0.6181], ["C", 0.5012, 0.335, 0.6172], ["C", 0.6683, 0.6673, 0.6182], ["C", 0.836, 0.0024, 0.6167], ["C", 0.6679, 0.1665, 0.6184], ["C", 0.8369, 0.5019, 0.6176], ["C", 0.0018, 0.8353, 0.6164], ["C", 0.0011, 0.3325, 0.6172], ["Si", 0.1666, 0.6667, 0.5742], ["Si", 0.3331, 0.0001, 0.5734], ["Si", 0.1669, 0.167, 0.5735], ["Si", 0.3333, 0.4999, 0.5733], ["Si", 0.5, 0.8334, 0.5739], ["Si", 0.5, 0.3336, 0.5736], ["Si", 0.6669, 0.6665, 0.5739], ["Si", 0.8338, 0.0007, 0.5733], ["Si", 0.6669, 0.1664, 0.5741], ["Si", 0.8343, 0.5004, 0.5738], ["Si", 0.0004, 0.8336, 0.5733], ["Si", 0.9999, 0.3328, 0.5736], ["C", 0.1667, 0.5, 0.5589], ["C", 0.3333, 0.8333, 0.5589], ["C", 0.1667, 1.0, 0.5589], ["C", 0.3333, 0.3333, 0.5589], ["C", 0.5, 0.6667, 0.5589], ["C", 0.5, 0.1667, 0.5589], ["C", 0.6667, 0.5, 0.5589], ["C", 0.8333, 0.8333, 0.5589], ["C", 0.6667, 1.0, 0.5589], ["C", 0.8333, 0.3333, 0.5589], ["C", 0.0, 0.6667, 0.5589], ["C", 0.0, 0.1667, 0.5589], ["Si", 0.1667, 0.5, 0.5153], ["Si", 0.3333, 0.8333, 0.5153], ["Si", 0.1667, 1.0, 0.5153], ["Si", 0.3333, 0.3333, 0.5153], ["Si", 0.5, 0.6667, 0.5153], ["Si", 0.5, 0.1667, 0.5153], ["Si", 0.6667, 0.5, 0.5153], ["Si", 0.8333, 0.8333, 0.5153], ["Si", 0.6667, 1.0, 0.5153], ["Si", 0.8333, 0.3333, 0.5153], ["Si", 0.0, 0.6667, 0.5153], ["Si", 0.0, 0.1667, 0.5153], ["C", 0.1667, 0.6667, 0.5007], ["C", 0.3333, 0.0, 0.5007], ["C", 0.1667, 0.1667, 0.5007], ["C", 0.3333, 0.5, 0.5007], ["C", 0.5, 0.8333, 0.5007], ["C", 0.5, 0.3333, 0.5007], ["C", 0.6667, 0.6667, 0.5007], ["C", 0.8333, 0.0, 0.5007], ["C", 0.6667, 0.1667, 0.5007], ["C", 0.8333, 0.5, 0.5007], ["C", 0.0, 0.8333, 0.5007], ["C", 0.0, 0.3333, 0.5007], ["Si", 0.1667, 0.6667, 0.4573], ["Si", 0.3333, 0.0, 0.4573], ["Si", 0.1667, 0.1667, 0.4573], ["Si", 0.3333, 0.5, 0.4573], ["Si", 0.5, 0.8333, 0.4573], ["Si", 0.5, 0.3333, 0.4573], ["Si", 0.6667, 0.6667, 0.4573], ["Si", 0.8333, 0.0, 0.4573], ["Si", 0.6667, 0.1667, 0.4573], ["Si", 0.8333, 0.5, 0.4573], ["Si", 0.0, 0.8333, 0.4573], ["Si", 0.0, 0.3333, 0.4573], ["C", 1.0, 0.5, 0.4429], ["C", 0.1667, 0.8333, 0.4429], ["C", 0.0, 0.0, 0.4429], ["C", 0.1667, 0.3333, 0.4429], ["C", 0.3333, 0.6667, 0.4429], ["C", 0.3333, 0.1667, 0.4429], ["C", 0.5, 0.5, 0.4429], ["C", 0.6667, 0.8333, 0.4429], ["C", 0.5, 1.0, 0.4429], ["C", 0.6667, 0.3333, 0.4429], ["C", 0.8333, 0.6667, 0.4429], ["C", 0.8333, 0.1667, 0.4429], ["Si", 1.0, 0.5, 0.3993], ["Si", 0.1667, 0.8333, 0.3993], ["Si", 0.0, 0.0, 0.3993], ["Si", 0.1667, 0.3333, 0.3993], ["Si", 0.3333, 0.6667, 0.3993], ["Si", 0.3333, 0.1667, 0.3993], ["Si", 0.5, 0.5, 0.3993], ["Si", 0.6667, 0.8333, 0.3993], ["Si", 0.5, 1.0, 0.3993], ["Si", 0.6667, 0.3333, 0.3993], ["Si", 0.8333, 0.6667, 0.3993], ["Si", 0.8333, 0.1667, 0.3993], ["C", 0.1667, 0.6667, 0.3847], ["C", 0.3333, 0.0, 0.3847], ["C", 0.1667, 0.1667, 0.3847], ["C", 0.3333, 0.5, 0.3847], ["C", 0.5, 0.8333, 0.3847], ["C", 0.5, 0.3333, 0.3847], ["C", 0.6667, 0.6667, 0.3847], ["C", 0.8333, 0.0, 0.3847], ["C", 0.6667, 0.1667, 0.3847], ["C", 0.8333, 0.5, 0.3847], ["C", 0.0, 0.8333, 0.3847], ["C", 0.0, 0.3333, 0.3847], ["H", 0.1667, 0.6667, 0.3601], ["H", 0.3333, 0.0, 0.3601], ["H", 0.1667, 0.1667, 0.3601], ["H", 0.3333, 0.5, 0.3601], ["H", 0.5, 0.8333, 0.3601], ["H", 0.5, 0.3333, 0.3601], ["H", 0.6667, 0.6667, 0.3601], ["H", 0.8333, 0.0, 0.3601], ["H", 0.6667, 0.1667, 0.3601], ["H", 0.8333, 0.5, 0.3601], ["H", 0.0, 0.8333, 0.3601], ["H", 0.0, 0.3333, 0.3601], ["Si", 0.9961, 0.4949, 0.9987], ["Si", 0.1605, 0.8252, 0.0001], ["Si", 1.0, 0.9996, 0.9994], ["Si", 0.1654, 0.3346, 0.9986], ["Si", 0.3327, 0.6696, 0.9998], ["Si", 0.3309, 0.1645, 0.0005], ["Si", 0.4976, 0.4992, 0.0011], ["Si", 0.6689, 0.8349, 0.9992], ["Si", 0.4966, 0.9983, 0.999], ["Si", 0.6643, 0.3353, 0.9992], ["Si", 0.8284, 0.6624, 0.9988], ["Si", 0.8335, 0.1622, 0.9984], ["C", 0.1637, 0.6623, 0.0145], ["C", 0.3289, 0.9965, 0.014], ["C", 0.1651, 0.1669, 0.0136], ["C", 0.3316, 0.5007, 0.0138], ["C", 0.5014, 0.8342, 0.0139], ["C", 0.4972, 0.3316, 0.0144], ["C", 0.665, 0.666, 0.014], ["C", 0.8345, 0.999, 0.0144], ["C", 0.6662, 0.1669, 0.0121], ["C", 0.8317, 0.4991, 0.0139], ["C", 0.9961, 0.8309, 0.0132], ["C", 0.9979, 0.33, 0.0138], ["Si", 0.166, 0.6655, 0.0578], ["Si", 0.3324, 0.9991, 0.0577], ["Si", 0.1658, 0.1666, 0.0576], ["Si", 0.3326, 0.5001, 0.0577], ["Si", 0.5004, 0.8335, 0.0576], ["Si", 0.4996, 0.3328, 0.058], ["Si", 0.6666, 0.6668, 0.0577], ["Si", 0.8338, 0.0, 0.0578], ["Si", 0.667, 0.167, 0.057], ["Si", 0.8331, 0.4998, 0.0575], ["Si", 0.9989, 0.8327, 0.0575], ["Si", 0.9996, 0.3325, 0.0574], ["C", 0.1667, 0.5, 0.0724], ["C", 0.3333, 0.8333, 0.0724], ["C", 0.1667, 1.0, 0.0724], ["C", 0.3333, 0.3333, 0.0724], ["C", 0.5, 0.6667, 0.0724], ["C", 0.5, 0.1667, 0.0724], ["C", 0.6667, 0.5, 0.0724], ["C", 0.8333, 0.8333, 0.0724], ["C", 0.6667, 1.0, 0.0724], ["C", 0.8333, 0.3333, 0.0724], ["C", 0.0, 0.6667, 0.0724], ["C", 0.0, 0.1667, 0.0724], ["Si", 0.1667, 0.5, 0.116], ["Si", 0.3333, 0.8333, 0.116], ["Si", 0.1667, 1.0, 0.116], ["Si", 0.3333, 0.3333, 0.116], ["Si", 0.5, 0.6667, 0.116], ["Si", 0.5, 0.1667, 0.116], ["Si", 0.6667, 0.5, 0.116], ["Si", 0.8333, 0.8333, 0.116], ["Si", 0.6667, 1.0, 0.116], ["Si", 0.8333, 0.3333, 0.116], ["Si", 0.0, 0.6667, 0.116], ["Si", 0.0, 0.1667, 0.116], ["C", 0.1667, 0.6667, 0.1305], ["C", 0.3333, 0.0, 0.1305], ["C", 0.1667, 0.1667, 0.1305], ["C", 0.3333, 0.5, 0.1305], ["C", 0.5, 0.8333, 0.1305], ["C", 0.5, 0.3333, 0.1305], ["C", 0.6667, 0.6667, 0.1305], ["C", 0.8333, 0.0, 0.1305], ["C", 0.6667, 0.1667, 0.1305], ["C", 0.8333, 0.5, 0.1305], ["C", 0.0, 0.8333, 0.1305], ["C", 0.0, 0.3333, 0.1305], ["Si", 0.1667, 0.6667, 0.174], ["Si", 0.3333, 0.0, 0.174], ["Si", 0.1667, 0.1667, 0.174], ["Si", 0.3333, 0.5, 0.174], ["Si", 0.5, 0.8333, 0.174], ["Si", 0.5, 0.3333, 0.174], ["Si", 0.6667, 0.6667, 0.174], ["Si", 0.8333, 0.0, 0.174], ["Si", 0.6667, 0.1667, 0.174], ["Si", 0.8333, 0.5, 0.174], ["Si", 0.0, 0.8333, 0.174], ["Si", 0.0, 0.3333, 0.174], ["C", 1.0, 0.5, 0.1884], ["C", 0.1667, 0.8333, 0.1884], ["C", 0.0, 0.0, 0.1884], ["C", 0.1667, 0.3333, 0.1884], ["C", 0.3333, 0.6667, 0.1884], ["C", 0.3333, 0.1667, 0.1884], ["C", 0.5, 0.5, 0.1884], ["C", 0.6667, 0.8333, 0.1884], ["C", 0.5, 1.0, 0.1884], ["C", 0.6667, 0.3333, 0.1884], ["C", 0.8333, 0.6667, 0.1884], ["C", 0.8333, 0.1667, 0.1884], ["Si", 1.0, 0.5, 0.232], ["Si", 0.1667, 0.8333, 0.232], ["Si", 0.0, 0.0, 0.232], ["Si", 0.1667, 0.3333, 0.232], ["Si", 0.3333, 0.6667, 0.232], ["Si", 0.3333, 0.1667, 0.232], ["Si", 0.5, 0.5, 0.232], ["Si", 0.6667, 0.8333, 0.232], ["Si", 0.5, 1.0, 0.232], ["Si", 0.6667, 0.3333, 0.232], ["Si", 0.8333, 0.6667, 0.232], ["Si", 0.8333, 0.1667, 0.232], ["C", 0.1667, 0.6667, 0.2465], ["C", 0.3333, 0.0, 0.2465], ["C", 0.1667, 0.1667, 0.2465], ["C", 0.3333, 0.5, 0.2465], ["C", 0.5, 0.8333, 0.2465], ["C", 0.5, 0.3333, 0.2465], ["C", 0.6667, 0.6667, 0.2465], ["C", 0.8333, 0.0, 0.2465], ["C", 0.6667, 0.1667, 0.2465], ["C", 0.8333, 0.5, 0.2465], ["C", 0.0, 0.8333, 0.2465], ["C", 0.0, 0.3333, 0.2465], ["H", 0.1667, 0.6667, 0.2712], ["H", 0.3333, 0.0, 0.2712], ["H", 0.1667, 0.1667, 0.2712], ["H", 0.3333, 0.5, 0.2712], ["H", 0.5, 0.8333, 0.2712], ["H", 0.5, 0.3333, 0.2712], ["H", 0.6667, 0.6667, 0.2712], ["H", 0.8333, 0.0, 0.2712], ["H", 0.6667, 0.1667, 0.2712], ["H", 0.8333, 0.5, 0.2712], ["H", 0.0, 0.8333, 0.2712], ["H", 0.0, 0.3333, 0.2712], ["Sc", 0.1967, 0.5911, 0.8712], ["O", 0.8615, 0.6902, 0.6694], ["O", 0.3594, 0.7386, 0.9], ["O", 0.1632, 0.8528, 0.6701], ["O", 0.5098, 0.0231, 0.8994], ["Sc", 0.5364, 0.3505, 0.6979], ["Ti", 0.3024, 0.1342, 0.806], ["O", 0.9858, 0.4788, 0.9615], ["O", 0.6694, 0.8652, 0.8987], ["O", 0.341, 0.862, 0.7289], ["O", 0.7709, 0.5829, 0.9045], ["O", 0.3203, 0.4798, 0.7875], ["Ti", 0.3843, 0.3575, 0.8745], ["O", 0.2148, 0.2083, 0.8976], ["O", 0.59, 0.6204, 0.7916], ["O", 0.0055, 0.7089, 0.7281], ["Ti", 0.3485, 0.5224, 0.6976], ["O", 0.4692, 0.1588, 0.7196], ["O", 0.9321, 0.1335, 0.9074], ["O", 0.7505, 0.2169, 0.8035], ["O", 0.4531, 0.0812, 0.8108], ["O", 0.9895, 0.1537, 0.7194], ["O", 0.3355, 0.1673, 0.6696], ["O", 0.1707, 0.3449, 0.9604], ["O", 0.7391, 0.8126, 0.8362], ["Ti", 0.9781, 0.3397, 0.7], ["O", 0.0478, 0.5814, 0.7708], ["O", 0.6953, 0.8509, 0.9616], ["O", 0.4984, 0.5386, 0.9051], ["O", 0.4591, 0.643, 0.7306], ["O", 0.655, 0.9513, 0.7245], ["Sc", 0.9847, 0.7423, 0.9269], ["Ti", 0.6146, 0.2218, 0.8919], ["Ti", 0.9946, 0.8239, 0.6963], ["O", 0.173, 0.1349, 0.7808], ["Sc", 0.8727, 0.5032, 0.8741], ["O", 0.5208, 0.3125, 0.9062], ["Ti", 0.5259, 0.879, 0.8796], ["O", 0.4095, 0.7049, 0.8406], ["O", 0.6694, 0.3453, 0.6687], ["Sc", 0.0133, 0.0646, 0.8723], ["O", 0.473, 0.9941, 0.6696], ["Sc", 0.3895, 0.8632, 0.8126], ["O", 0.5851, 0.9706, 0.8424], ["O", 0.3225, 0.1642, 0.9622], ["Sc", 0.6954, 0.6947, 0.8798], ["O", 0.8153, 0.6513, 0.9606], ["O", 0.5626, 0.8837, 0.7852], ["Sc", 0.9955, 0.0139, 0.7562], ["Sc", 0.8445, 0.5131, 0.7488], ["Sc", 0.9811, 0.3319, 0.9322], ["O", 0.4808, 0.9894, 0.962], ["Ti", 0.9299, 0.2869, 0.821], ["O", 0.1055, 0.9808, 0.8402], ["Ti", 0.0621, 0.8087, 0.8256], ["O", 0.9046, 0.1204, 0.8403], ["O", 0.6635, 0.3121, 0.8531], ["O", 0.3596, 0.2332, 0.8447], ["O", 0.7449, 0.4696, 0.7954], ["Sc", 0.4793, 0.4587, 0.7591], ["O", 0.1743, 0.3407, 0.6704], ["Ti", 0.4943, 0.8249, 0.7451], ["O", 0.3388, 0.6466, 0.6701], ["Ti", 0.4312, 0.561, 0.8237], ["O", 0.2894, 0.4368, 0.8535], ["Ti", 0.1719, 0.7731, 0.7557], ["O", 0.8501, 0.1651, 0.6713], ["O", 0.335, 0.68, 0.9618], ["O", 0.918, 0.7657, 0.7909], ["O", 0.5664, 0.5306, 0.8476], ["O", 0.1965, 0.949, 0.9162], ["Ti", 0.7544, 0.6406, 0.8107], ["O", 0.4647, 0.2987, 0.7889], ["O", 0.915, 0.8842, 0.904], ["O", 0.1465, 0.8034, 0.9625], ["O", 0.8451, 0.1475, 0.9606], ["O", 0.008, 0.0032, 0.9596], ["O", 0.0477, 0.639, 0.897], ["O", 0.3026, 0.7112, 0.7736], ["Ti", 0.3533, 0.008, 0.6987], ["O", 0.1613, 0.4564, 0.9068], ["Ti", 0.6157, 0.2719, 0.8116], ["O", 0.0036, 0.002, 0.6693], ["Ti", 0.8283, 0.9727, 0.9318], ["O", 0.35, 0.3567, 0.7195], ["O", 0.2043, 0.8946, 0.7883], ["Ti", 0.1861, 0.0934, 0.933], ["O", 0.1651, 0.4651, 0.7242], ["O", 0.6908, 0.8574, 0.6689], ["O", 0.0413, 0.3367, 0.7875], ["O", 0.4971, 0.5009, 0.9626], ["Sc", 0.1752, 0.1765, 0.6976], ["Ti", 0.1722, 0.4981, 0.7669], ["O", 0.9954, 0.4399, 0.8477], ["Ti", 0.7312, 0.9568, 0.8151], ["O", 0.9985, 0.4721, 0.6702], ["Sc", 0.3295, 0.8589, 0.9349], ["O", 0.4846, 0.4947, 0.6702], ["O", 0.1953, 0.7612, 0.8394], ["O", 0.8698, 0.8717, 0.7197], ["O", 0.8477, 0.0011, 0.7833], ["O", 0.1616, 0.9959, 0.7186], ["O", 0.8812, 0.6684, 0.8464], ["Sc", 0.3329, 0.5274, 0.9341], ["O", 0.7972, 0.3201, 0.9049], ["Ti", 0.8056, 0.9847, 0.6985], ["Ti", 0.6273, 0.4782, 0.9362], ["O", 0.6524, 0.3562, 0.9615], ["O", 0.8686, 0.3617, 0.7266], ["O", 0.6492, 0.4779, 0.7343]]}, "definitions": "The barrier for holes is the channel's valence edge less the insulator's, and that for electrons is the insulator's conduction edge less the channel's. By our own rule, the glass's valence edge passes over one filled level for every 20 anions, which in oxides usually puts it 0.2 to 0.7 eV under the highest, and with nitrogen can put it further. Its conduction edge passes over up to as many empty levels that are spread over fewer than ten atoms.", "run_times": ["r²SCAN and HSE06 on the channel's crystal (8 atoms): 8 s on 16 vCPUs (Intel Xeon).", "melt, quench and vibrations of the glass with PET-MAD, 6 runs (112 atoms): 1,436 to 2,249 s each on 4 vCPUs (AMD EPYC, Intel Xeon).", "r²SCAN relaxation of the glass in the DFT code, 6 runs (112 atoms): 162 to 376 s each on 16 vCPUs (AMD EPYC, Intel Xeon).", "levels of the glass in the DFT code, once with HSE06 and twice with dielectric-dependent PBE0, 6 runs (112 atoms): 349 to 673 s each on 16 vCPUs (AMD EPYC, Intel Xeon).", "melt and quench of the insulator on the channel with PET-MAD, 10 runs (278 atoms): 983 to 1,704 s each on 16 vCPUs (AMD EPYC, Intel Xeon).", "r²SCAN relaxation of the stack in the DFT code, 10 runs (374 atoms): 190 to 573 s each on 16 vCPUs (AMD EPYC, Intel Xeon)."]}